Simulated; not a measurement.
{"formula": "AlN", "space_group": "P6_3mc", "property": "spin–orbit splittings at the band edges", "method": {"name": "r²SCAN with spin–orbit coupling", "program": "dft", "known_error": "In our tests on 11 semiconductors with no atom heavier than tellurium, r²SCAN's split-off energies were typically 5% under the measured ones (in Carrier and Wei, arXiv:cond-mat/0403409), while its gaps are usually too narrow, and its spin splittings have had only one test against measurement (Sakano et al., arXiv:1205.3005)."}, "notes": ["The bands, and so the gap, were made self-consistent with spin–orbit coupling, with no atom moved.", "The remaining notes are on the crystal's structure and ground state.", "A crystal with this formula and space group has been made, but this one began from another, predicted structure, and needn't have the same arrangement of atoms.", "The gap in r²SCAN is typically 20 to 30% too narrow, by our tests."], "values": {"r²SCAN_gap_without_the_coupling_eV": 4.67, "r²SCAN_gap_with_the_coupling_eV": 4.67, "valence_top_at": "Γ", "conduction_bottom_at": "M", "valence_spin_splitting_meV": 0, "valence_spin_splitting_coefficient_α_eV_Å": "under 0.05", "conduction_spin_splitting_meV": 0, "conduction_spin_splitting_coefficient_α_eV_Å": "under 0.05"}, "measured": ["Measured on AlN (4H, P63mc): band gap 5.9 eV (film, 298 K, approximate value, epitaxial layer on 4H-SiC, reflectance spectra)."], "structure": {"cell": {"a": 3.097, "c": 10.034}, "sites": [["Al", "2a", 0, 0, 0], ["Al", "2b", "1/3", "2/3", 0.2489], ["N", "2a", 0, 0, 0.3105], ["N", "2b", "1/3", "2/3", 0.0605]], "relaxed_in": "r²SCAN", "starting_structure": "a calculated one from the Open Quantum Materials Database"}, "ground_state": {"method": "r²SCAN", "program": "dft", "energy_above_hull_meV_per_atom": 13, "magnetic_order": "none"}, "notes_on_the_results": {"notes": ["Without the coupling, neither edge is a threefold level that lies clear of the other bands, so no split-off energy is given.", "Spins at the valence edge: the band's two branches lie within 1 meV of each other. Near Γ they have no splitting that is linear in k, or one with a coefficient under 0.05 eV Å.", "Spins at the conduction edge: the band's two branches lie within 1 meV of each other. Near M they have no splitting that is linear in k, or one with a coefficient under 0.05 eV Å.", "The remaining notes are on the crystal's structure and ground state.", "The crystal lies 13 meV per atom above another structure of this formula, a measured one (COD 9008860) in space group P6_3mc too but with its atoms arranged differently."]}, "run_times": {"this_property": ["r²SCAN+SOC single point with band energies (8 atoms, 192 k-points, with a search for the band edges over many further k-points): 6 s on 16 vCPUs (AMD EPYC)."]}}